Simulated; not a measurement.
{"property": "capture of carriers at a defect's level", "host": "4H-SiC", "formula": "SiC", "space_group": "P6_3mc", "defect": "S on a site of C next to an interstitial O", "symbol": "S_C–O_i", "level": "(+1/0)", "lies_on": "the quasi-cubic site of C", "method": "Every value is calculated by DFT, and not measured, in our plane-wave PAW DFT code. Each is under its method's name: the screened hybrid HSE06; DD-r²SCAN, which is r²SCAN with a share of 1/ε∞ = 0.151 of unscreened exact exchange; the middle-range hybrid HISS; or plain r²SCAN, whose gap is too narrow. The cell has 160 sites, on r²SCAN's lattice, with a shifted 2×2×2 k-mesh and smooth cutoffs centred on 510 eV (HSE06 and HISS) and 540 eV (DD-r²SCAN and r²SCAN). Each charge's start came from a search of many sites, shapes and spins in r²SCAN and HSE06, on an earlier build, or from further HSE06 relaxations that bettered it. HSE06 relaxed those starts. To find two states that a downhill path joins, one charge's structure is then given the other charge and relaxed. Each method relaxed both states at those spins, and followed each along the line through the minima, with closed shells kept unpolarised. Lower electronic states were searched for at both minima's structures, and not at the other points. The points take a looser SCF tolerance than the default, which moved a test's energy by under 0.2 meV. Where the carrier leaves its orbital on the defect, the difference of the two curves is extended as a straight line. Levels have Kumagai and Oba's correction (Phys. Rev. B 89, 195205), and count from that method's own band edges. The ions beyond the cell are added, as a second vibration that a point charge displaces, to the relaxation energies, Huang–Rhys factors, light, barriers and cross-sections. Cross-sections follow Alkauskas, Yan and Van de Walle (Phys. Rev. B 90, 075202), on each method's anharmonic curves. All take HSE06's electron–phonon coupling with the bands within 26 meV of the edge, uncorrected for the cell's charge, and a point charge's Sommerfeld factor at HSE06's harmonic mean mass. That analysis is by our own code. There is no spin–orbit coupling, dispersion term, vibrational entropy or narrowing of the gap by vibrations.", "lab_check": {"result": "This kind missed most of the marks that were set before it was compared with measurements. Only its levels passed. The figures are HSE06's, mostly for Si, Ge and GaN, and no gate oxide or silicon nitride was checked.", "levels": "Passed in HSE06 and DD-r²SCAN, and missed in the other two. 55 of 57 were found, and missed by 0.13 eV on average (10% of the gap), and by up to 0.67. DD-r²SCAN's missed by 0.13, HISS's by 0.18 and r²SCAN's by 0.28. Differences within a host missed by 0.14 eV, which is 90% of their mean size, though those over 0.2 eV had the right sign in 93% of pairs. The only three in oxides (Ga₂O₃ and ZnO) were all about 0.4 eV too shallow (34 to 71% of their depth). HSE06's gaps of GaN and AlN are 8% too narrow, and the other hybrids' 5 to 16% too wide. Oxides' gaps may be further off.", "relaxation_energies": "Missed. 20 were too large by 0.17 eV on average (53% of the measured mean), as an offset and not a factor, and the other hybrids' were larger still. In GaN about 0.07 eV of that comes from how the measured ones are defined. Changes within a host were good to 28%, and those over 0.1 eV had the right sign in 96% of pairs. Ten phonon energies were 37% too low, largely as they leave out the ions beyond the cell.", "light": "Missed. All 16 energies were too low, by 0.45 eV on average (17%; DD-r²SCAN's missed by 12% and HISS's by 11%) and by up to 1.3 in ZnO, though changes over 0.2 eV within a host all had the right sign. Ten widths in GaN were within 11% on average, but their order was unreliable.", "cross_sections": "Missed badly. 30 of 44 got a value. The 16 that release under three times their relaxation energy were off by a median factor of 10, and by up to 10⁵. The other 14 were off by a median factor of about 6,000, and by up to 10¹⁰ or more, nearly all too low, as were all 7 at attractive centres.", "barriers": "Missed. The cross-sections' own had a value for only 11, which missed by 0.02 eV on average, or as much as their size. Of the 16 classical barriers on the curves, 8 were under 0.1 eV, and the rest were 0.12 to 2.3 eV. So a high barrier or a small cross-section here doesn't show that the real capture is slow."}, "known_error": "A random sample, of 69 levels of 25 defects, was repeated in HSE06 in a cell about twice as large, at one k-point. In gaps over 2 eV the levels moved by 0.3% of the gap on average, the relaxation energies by 1.5% of their mean and the barriers by 5% of theirs. In narrower gaps those were 1.3%, 7% and 27%, the last mostly in a few cases. Cross-sections typically moved under twofold, but at worst by over 10⁵ (in Ge). By the later, fuller set of those repeats, about one in nine distances between the minima, and one in seven Huang–Rhys factors, moved by 10% or more. Searching 26 crossings in all coordinates changed their barriers by about 20% of their mean, and lowered 5 by over 0.1 eV. In a small cell, VASP's HSE06 repeated 172 sums of the two relaxation energies to 0.3% of their mean in the wider gaps, and to 0.5% in the narrower. In one more it ended in another electronic state, and was 55% higher. A barrier that rests on an extended curve is rough. Searching 61 defects again, with three times the random moves, found a lower state at 7 of their 183 stable charges (4%).", "definitions": "Q is the mass-weighted distance along the straight line from the higher charge's minimum (x = 0) to the lower's (x = 1). A charge's relaxation energy is its energy at the other's structure above its own minimum. Its phonon energy is from the cell's curvature along Q about that minimum, and its Huang–Rhys factor counts the phonons in its relaxation. A barrier on the curves is the least classical energy at which the two states meet, with the carrier at its band's edge. Tunnelling or a crossing off the line can make a real activation energy far lower, and a repulsive centre's field adds to it. Marcus's is (released − λ)²/4λ, for the mean relaxation energy λ, where the two are within twofold. A capture is inverted if it releases more than the final charge's relaxation energy. Light's energies are vertical ones, between the level and that band's edge. They're given where they lie in the gap and both charges keep the carrier on the defect, and don't show that it glows. A width is at half height, for a Gaussian. It takes one vibration along the line for all those in the cell, and so is narrower than they would give wherever soft and stiff ones both take part. A cross-section is for direct capture by many phonons alone, into one final structure, and is the coefficient over √(3kT/m), with the density-of-states mass. It leaves out capture through excited or hydrogen-like states, other vibrations, Auger capture and light, so a real one can be far larger. The carrier is taken to be in its band, though many oxides trap holes by themselves. A host's atom between the sites, with an empty site beside it, has sometimes just swung aside by about 1 Å, with its bonds whole. A small v is a vacancy.", "notes_with_values_in_HSE06_unless_they_name_another_method": ["Some of these results are doubtful; see the notes after them."], "band_gap_eV": {"HSE06": 3.14, "DD-r²SCAN": 3.5, "HISS": 3.68, "r²SCAN": 2.61}, "level_above_valence_band_eV": {"HSE06": 0.62, "DD-r²SCAN": 0.81, "HISS": 0.97, "r²SCAN": 0.31}, "distance_between_the_minima_u½Å": {"HSE06": 2.68, "DD-r²SCAN": 2.74, "HISS": 3.06, "r²SCAN": 2.47}, "longest_move_of_an_atom_Å": {"HSE06": 0.33, "DD-r²SCAN": 0.34, "HISS": 0.37, "r²SCAN": 0.31}, "part_of_each_relaxation_energy_from_ions_beyond_the_cell_eV": 0.09, "states": [{"charge": 1, "net_spin_μB": 1, "structure_in_HSE06": "One O lies between the sites, with 3 Si at 1.67 to 1.77 Å and 1 C at 2.11 Å. One S lies on a 4-fold site of C, with 4 Si at 2.17 to 2.30 Å. Those two atoms are 3.98 Å apart. Of the host's other atoms, these have drawn apart: Si–C from 1.89 to 2.55 Å.", "relaxation_is_a_rough_one_from_an_extended_curve_in": "r²SCAN", "relaxation_energy_eV": {"HSE06": 0.74, "DD-r²SCAN": 0.8, "HISS": 1.06, "r²SCAN": 0.87}, "phonon_energy_meV": {"HSE06": 30, "DD-r²SCAN": 31, "HISS": 32, "r²SCAN": 30}, "Huang_Rhys_factor": {"HSE06": 22.0, "DD-r²SCAN": 24.0, "HISS": 31.0, "r²SCAN": 26.0}}, {"charge": 0, "net_spin_μB": 0, "structure_in_HSE06": "One O lies between the sites, with 3 Si at 1.62 to 1.73 Å. One S lies on a 4-fold site of C, with 4 Si at 2.17 to 2.27 Å. Those two atoms are 3.89 Å apart.", "relaxation_energy_eV": {"HSE06": 1.68, "DD-r²SCAN": 1.74, "HISS": 2.0, "r²SCAN": 1.5}, "phonon_energy_meV": {"HSE06": 59, "DD-r²SCAN": 59, "HISS": 61, "r²SCAN": 58}, "Huang_Rhys_factor": {"HSE06": 28.0, "DD-r²SCAN": 28.0, "HISS": 32.0, "r²SCAN": 25.0}}], "electron_capture": {"reaction": "S_C–O_i(+1) + e⁻ → S_C–O_i(0)", "centre": "attractive", "energy_released_eV": {"HSE06": 2.53, "DD-r²SCAN": 2.69, "HISS": 2.71, "r²SCAN": 2.3}, "barrier_rests_on_an_extended_curve_in": "r²SCAN", "Marcus's_barrier_eV": {"HISS": 0.23, "r²SCAN": 0.26}, "emitted_light_eV": {"HSE06": 0.84, "DD-r²SCAN": 0.95, "HISS": 0.71, "r²SCAN": 0.8}, "its_width_at_0_K_eV": {"HSE06": 0.58, "DD-r²SCAN": 0.58, "HISS": 0.56, "r²SCAN": 0.58}, "absorbed_light_that_frees_the_carrier_eV": {"DD-r²SCAN": 3.49}, "doubts_on_the_cross_section": "An attractive centre often captures much faster through its hydrogen-like states.", "direct_multiphonon_cross_section_at_300_K_cm²": {"HSE06": 1e-15, "DD-r²SCAN": 3.7e-16, "HISS": 1.6e-15, "r²SCAN": 2.1e-15}, "its_range_among_the_hybrids_in_decades": 0.6, "in_HSE06": {"coupling_eV_per_u½Å": 0.086, "coupling_taken_at": "S_C–O_i(+1)", "Sommerfeld_factor_at_300_K": 9.5, "coefficient_at_300_K_cm³_per_s": 2e-08, "cross_section_cm²": {"150 K": 5.4e-16, "450 K": 1.7e-15}, "its_activation_energy_near_300_K_eV": 0.03}}, "hole_capture": {"reaction": "S_C–O_i(0) + h⁺ → S_C–O_i(+1)", "centre": "neutral", "energy_released_eV": {"HSE06": 0.62, "DD-r²SCAN": 0.81, "HISS": 0.97, "r²SCAN": 0.31}, "barrier_rests_on_an_extended_curve_in": "HSE06, DD-r²SCAN, HISS and r²SCAN", "barrier_on_the_curves_eV": {"HSE06": 0.03, "DD-r²SCAN": 0.01, "HISS": 0.02}, "Marcus's_barrier_eV": {"HISS": 0.05, "r²SCAN": 0.16}, "absorbed_light_that_frees_the_carrier_eV": {"HSE06": 2.3, "DD-r²SCAN": 2.55, "HISS": 2.97, "r²SCAN": 1.81}, "direct_multiphonon_cross_section_at_300_K_cm²": {"HSE06": 6e-15, "DD-r²SCAN": 1.3e-14, "HISS": 1e-14, "r²SCAN": 1.5e-16}, "its_range_among_the_hybrids_in_decades": 0.3, "in_HSE06": {"coupling_eV_per_u½Å": 0.025, "coupling_taken_at": "S_C–O_i(+1)", "Sommerfeld_factor_at_300_K": 1.0, "coefficient_at_300_K_cm³_per_s": 5.5e-08, "cross_section_cm²": {"150 K": 8.2e-15, "450 K": 5.1e-15}, "its_activation_energy_near_300_K_eV": -0.01}}, "agreement_between_methods": {"the_level_lies": {"in the gap's lower half": "HSE06, DD-r²SCAN, HISS and r²SCAN"}, "the_lower_barrier_on_the_curves_is": {"the hole's": "HSE06, DD-r²SCAN and HISS", "neither, within 0.05 eV or both too high": "r²SCAN"}, "the_electron's_capture_is": {"inverted": "HSE06, DD-r²SCAN, HISS and r²SCAN"}, "the_hole's_capture_is": {"not inverted": "HSE06, HISS and r²SCAN", "inverted": "DD-r²SCAN"}, "range_of_λ_among_the_hybrids_as_percent_of_its_mean": 24}, "atoms_in_HSE06": {"orbital_that_takes_the_carrier": "By Löwdin's projections at x = 0.5 and one k-point, which can make like atoms differ, it has 44% on C1 (mostly p), 14% on O1 (mostly p), 7% on Si1 (mostly p) and 5% on C7 (mostly p), and 4% on the half of the atoms that is furthest from the defect.", "bonds_and_near_distances_that_change_most_Å_from_+1_to_0": ["Si1–C1 2.554 → 1.957", "Si1–C6 1.865 → 1.948", "Si1–C3 1.882 → 1.953", "Si2–O1 1.695 → 1.624", "Si1–C2 1.905 → 1.976", "Si1–O1 1.668 → 1.733"], "columns": "atom | place at x = 0, in Å from the defect's middle | move to x = 1, in Å | moments at x = 0 and 1, in μB | Bader charges likewise", "nearest_atoms": ["O1 | 0.04 1.93 0.48 | -0.09 -0.20 0.25 | 0.12 0.00 | -1.73 -1.78", "S1 | -0.04 -1.93 -0.48 | 0.00 -0.04 -0.01 | 0.00 0.00 | -1.61 -1.63", "Si1 | 1.65 2.33 0.28 | -0.23 0.15 -0.10 | 0.05 0.00 | 2.88 2.90", "Si2 | -0.03 0.25 0.25 | -0.01 -0.08 0.02 | 0.01 0.00 | 2.92 2.93", "Si3 | -1.59 2.51 0.14 | 0.10 -0.04 0.03 | 0.02 0.00 | 2.94 2.90", "C1 | -0.32 3.64 -0.68 | 0.27 -0.12 0.09 | 0.47 0.00 | -2.24 -2.81", "Si4 | -1.80 -2.98 0.24 | 0.00 -0.01 0.00 | 0.00 0.00 | 2.84 2.84", "Si5 | 1.71 -2.99 0.24 | 0.01 -0.01 0.00 | 0.00 0.00 | 2.85 2.84", "Si6 | -0.04 -1.97 -2.67 | 0.00 -0.01 -0.01 | 0.00 0.00 | 2.86 2.86", "C2 | 1.66 0.60 -0.52 | -0.06 0.05 -0.02 | 0.00 0.00 | -2.84 -2.82", "C3 | 1.61 2.48 2.15 | -0.03 0.04 -0.03 | 0.00 0.00 | -2.82 -2.78", "C4 | -1.69 0.67 -0.53 | 0.01 -0.03 -0.03 | 0.00 0.00 | -2.82 -2.81", "C5 | -1.64 2.51 2.08 | -0.02 0.01 0.04 | 0.00 0.00 | -2.80 -2.79", "C6 | 3.01 3.36 -0.47 | 0.02 0.00 0.00 | 0.02 0.00 | -2.84 -2.85", "C7 | -1.60 6.05 -0.48 | 0.01 0.00 0.00 | 0.05 0.00 | -2.84 -2.87"]}, "curves_in_HSE06": {"columns": "x | Q in u½Å | the cell's energy in eV above its own minimum, of S_C–O_i(+1) | of S_C–O_i(0). Brackets mark a point that the curve leaves out, as one charge's electrons are changing their state there or before it, and a dash one that wasn't obtained.", "points": ["-1.52 | -4.07 | 2.600 | –", "-1.16 | -3.12 | 1.424 | (4.283)", "-0.82 | -2.20 | 0.644 | 3.450", "-0.43 | -1.17 | 0.162 | 2.584", "0.00 | 0.00 | 0.000 | 1.594", "0.25 | 0.67 | 0.047 | 1.037", "0.50 | 1.34 | 0.184 | 0.535", "0.75 | 2.01 | 0.404 | 0.156", "1.00 | 2.68 | (0.646) | 0.000", "1.25 | 3.34 | (0.949) | 0.213", "1.40 | 3.76 | (1.391) | 0.639", "1.57 | 4.21 | – | 1.450", "1.72 | 4.61 | – | 2.663"]}, "host_crystal": {"primitive_cell_Å": ["3.0779 0.0000 0.0000", "-1.5390 2.6655 0.0000", "0.0000 0.0000 10.0772"], "supercell_matrix": [[0, 4, 0], [2, -1, -1], [-5, -2, 0]], "nearest_image_Å": 12.3, "means_over_directions_in_r²SCAN": {"optical_permittivity": 6.64, "static_permittivity": 10.0, "mean_longitudinal_optical_phonon_meV": 121}, "masses_of_one_band_and_valley_in_HSE06": {"electron": {"density_of_states": 0.35, "harmonic_mean": 0.34}, "hole": {"density_of_states": 1.6, "harmonic_mean": 0.68}}}, "notes_on_the_results": {"notes_with_values_in_HSE06_unless_they_name_another_method": ["S_C–O_i(+1) is never the lowest charge (a negative U), by at least 1.38 eV: +2 and 0 are equal at 1.92 eV from the valence band's edge.", "This S_C–O_i(0) lies 0.08 eV above the lowest that was found at that charge, and so is metastable. The level between the two charges' lowest states is at 0.54 eV from the valence band's edge.", "In HSE06, DD-r²SCAN and HISS the carrier changes its orbital on the defect between the minima. The curves keep to one orbital, so barriers beyond that change are less sure.", "In r²SCAN the curves leave out one or more points at or between the minima, from where the energy or slope breaks from their trend, so barriers beyond that are less sure.", "At the charge +1 the two parts aren't bonded to each other, but lie on opposite sides of one Si.", "At the charge 0 the two parts aren't bonded to each other, but lie on opposite sides of one Si."]}, "run_times": ["HSE06 relaxation and search for lower electronic states in our DFT code, 4 runs (161 atoms): 28 to 50 s each on one H100.", "HSE06 in our DFT code: both charges' relaxations, the points of both curves, and the searches for lower electronic states (161 atoms): 202 s on one H100.", "HSE06 relaxation of the perfect supercell, and band edges in the primitive cell, in our DFT code (160 atoms): 17 s on one H200.", "HSE06 electron–phonon couplings with the band edges in our DFT code (161 atoms): 159 s on one H100.", "DD-r²SCAN in our DFT code: both charges' relaxations, the points of both curves, and the searches for lower electronic states (161 atoms): 299 s on one H100.", "DD-r²SCAN relaxation of the perfect supercell, and band edges in the primitive cell, in our DFT code (160 atoms): 22 s on one H200.", "HISS in our DFT code: both charges' relaxations, the points of both curves, and the searches for lower electronic states (161 atoms): 255 s on one H100.", "HISS relaxation of the perfect supercell, and band edges in the primitive cell, in our DFT code (160 atoms): 24 s on one H200.", "r²SCAN in our DFT code: both charges' relaxations, the points of both curves, and the searches for lower electronic states (161 atoms): 1,308 s on 32 vCPUs (AMD EPYC 9755).", "r²SCAN relaxation of the perfect supercell, and band edges in the primitive cell, in our DFT code (160 atoms): 27 s on 32 vCPUs (AMD EPYC)."]}